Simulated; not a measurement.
{"formula": "Eu2YbNbO6", "space_group": "P2_1/c", "property": "relaxed structure and formation energy", "method": {"name": "r²SCAN", "program": "our DFT code", "known_error": "On oxides and halides in our tests, it missed measured formation enthalpies by 0.07 eV per atom and volumes by 1% on average. Its competing phases and elements may have used any of our builds. Put on one zero, their energies agreed within 0.13 meV per atom in nine of ten, but about one magnetic run in fifty ended in another state."}, "notes": ["A learned potential took the relaxation's first steps, and DFT finished it. No distortion of lower symmetry was looked for, except any that an order of spins or orbitals brings, so the crystal may be unstable against one.", "The values with spin–orbit coupling rest on a further run, with no atom moved and the spins started along c. All the others leave it out. In our tests on six compounds, our DFT code and VASP differed by 0.01 eV per atom on average in the coupling's effect on the formation energy.", "The hull is built from a list of measured and predicted phases of these elements, in the same method. Most of those were relaxed by a learned potential and then loosely by DFT, which in a few left the potential's cell as it was.", "In our tests the cohesive energies of 22 transition metals missed by 0.4 eV per atom on average, and a compound carries its elements' errors in proportion.", "A label such as O1 counts that element's sites, in the structure's order.", "r²SCAN can make the volume of a compound of divalent Eu 5% too small. r²SCAN binds trivalent Yb too weakly, by about 0.6 eV for each Yb atom beyond its usual error, and divalent YbCl₂ by 0.4, in our tests against measurement. It also puts Yb's filled 4f levels too high, which narrows the gap of a compound of divalent Yb or closes it.", "r²SCAN can choose the wrong magnetic order, or give one to a crystal that really has none."], "caution": "Some of these results are doubtful; see the notes after them.", "values": {"formation_energy_eV_per_atom": -3.332, "energy_above_hull_meV_per_atom": 0, "cohesive_energy_eV_per_atom": 6.32, "band_gap_eV": 0.07, "gap_is_direct": false, "least_direct_gap_eV": 0.09, "density_g_per_cm3": 8.07, "volume_Å3_per_atom": 13.69, "magnetic_order": "ferrimagnetic", "kind_of_order_is_decided_in_this_method": false, "net_moment_μB_per_formula_unit": 13.0, "formation_energy_with_spin_orbit_eV_per_atom": -3.344, "band_gap_with_spin_orbit_eV": 0.0, "dimensions_of_bonding": 3, "is_polar": false, "nearest_neighbours_Å": {"Nb–O": 2.0, "Yb–O": 2.25, "Eu–O": 2.42}, "neighbours": {"Eu": "8 O at 2.42 to 2.94 Å [1 more O at 3.39 Å]", "Yb": "6 O (4 at 2.25 and 2 at 2.26 Å) [YbO₆ octahedron]", "Nb": "6 O (2 at 2.00 and 4 at 2.01 Å) [NbO₆ octahedron]", "O1": "1 Nb at 2.01 Å, 1 Yb at 2.25 Å and 2 Eu at 2.42 and 2.52 Å", "O2": "1 Nb at 2.00 Å, 1 Yb at 2.25 Å and 3 Eu (1 at 2.44, 1 at 2.71 and 1 at 2.90 Å)", "O3": "1 Nb at 2.01 Å, 1 Yb at 2.26 Å and 3 Eu (1 at 2.46, 1 at 2.67 and 1 at 2.94 Å)"}, "shortest_distances_of_other_pairs_Å": {"Eu–Yb": 3.32, "Eu–Nb": 3.34, "Eu–Eu": 3.98}, "lowest_mixture_of_other_formulas": [{"formula": "Eu3NbO6", "space_group": "P2_1/c", "share_of_atoms": 0.667, "formation_energy_eV_per_atom": -3.247, "structure_is_from": "the Materials Project"}, {"formula": "Yb3NbO6", "space_group": "R-3", "share_of_atoms": 0.333, "formation_energy_eV_per_atom": -3.395, "structure_is_by_analogy": true}], "energy_above_that_mixture_meV_per_atom": -36}, "structure": {"cell": {"a": 5.708, "b": 5.885, "c": 9.944, "beta": 124.91}, "sites": [["Eu", "4e", 0.2629, 0.0522, 0.7482], ["Yb", "2a", 0, 0, 0], ["Nb", "2d", 0.5, 0, 0.5], ["O", "4e", 0.1648, 0.0351, 0.2659], ["O", "4e", 0.2692, 0.6899, 0.0507], ["O", "4e", 0.3717, 0.2199, 0.0572]], "relaxed_in": "r²SCAN", "before_relaxation": {"source": "a guess, made by putting other elements into another crystal's structure, and relaxing or resizing it with learned potentials", "space_group": "P2_1/c", "cell": {"a": 5.741, "b": 5.876, "c": 9.99, "beta": 125}, "sites": [["Eu", "4e", 0.2633, 0.0532, 0.7493], ["Yb", "2a", 0, 0, 0], ["Nb", "2d", 0.5, 0, 0.5], ["O", "4e", 0.16, 0.0366, 0.2642], ["O", "4e", 0.268, 0.6902, 0.0525], ["O", "4e", 0.372, 0.2159, 0.0578]]}}, "notes_on_the_results": {"notes": ["Through its 8 O, Eu shares faces with 1 Yb and 1 Nb, edges with 4 Eu, 2 Yb and 2 Nb, and corners with 6 Eu, 1 Yb and 1 Nb. Through its 6 O, Yb shares faces with 2 Eu, edges with 4 Eu, and corners with 2 Eu and 6 Nb. Through its 6 O, Nb shares faces with 2 Eu, edges with 4 Eu, and corners with 2 Eu and 6 Yb.", "The formation energy is relative to distorted bcc Eu (antiferromagnetic in r²SCAN), fcc Yb, bcc Nb and O₂ molecules.", "Learned potentials relaxed some other structures of this formula and put them higher, and DFT didn't calculate them. The nearest is in space group Fm-3m, and is estimated to lie about 140 meV per atom higher.", "The relaxed crystal is itself among the listed phases, one built by analogy with a form of Sr₂YbNbO₆.", "The magnetic order is undecided, since the lowest states are too close to rank with confidence.", "The band gap is indirect, from a point near k = (0, 0.26, 0) to the zone-boundary point k = (0.5, 0, 0). Both edges of the gap belong to the majority spin. The least direct gap within one spin lies at the zone-boundary point k = (0.5, 0, 0). r²SCAN puts europium's filled 4f states too high, so the real gap may be much wider than r²SCAN's. Here k is in the reciprocal axes of the conventional cell.", "With spin–orbit coupling any gap is at most 0.04 eV."]}, "run_times": {"relaxation_and_ground_state": ["The learned potential PET-OMat, first guess at the structure, which DFT may not use (20 atoms): 9 s on 4 vCPUs (AMD EPYC).", "Our DFT code, r²SCAN single point (20 atoms, 36 k-points, spin-polarised): 41 s on 4 vCPUs (Intel Xeon).", "Our DFT code, r²SCAN single point, 26 runs (spin-polarised): from 12 s (20 atoms, 72 k-points, light settings) to 2.3 min (40 atoms, 168 k-points) on 16 vCPUs, summing to 19 min.", "Our DFT code, r²SCAN relaxation, 3 runs (spin-polarised): from 67 s (20 atoms, 150 k-points, 6 steps) to 2.1 min (40 atoms, 80 k-points, 5 steps) on 16 vCPUs (Intel Xeon), summing to 4.9 min.", "Our DFT code, r²SCAN single point with band energies, 3 runs (20 atoms, spin-polarised): from 15 s (96 k-points, bands at 16 k-points) to 2.8 min (336 k-points, bands at 227 k-points) on 16 vCPUs, summing to 4.3 min.", "Our DFT code, r²SCAN+SOC single point with band energies (20 atoms, 96 k-points, bands at 16 k-points): 2.2 min on 16 vCPUs (Intel Xeon).", "Together these used 8.2 vCPU-hours."]}}